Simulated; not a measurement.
{"fragment": "B2", "formula": "B2", "face": "NiAl(110)", "about": "Part of a survey of atoms and small clusters of C, B, Si and P, some with N or O, which a precursor or co-reactant might leave in the thermal atomic layer deposition of NiAl on itself. The slab was cut from the crystal at rev-vdW-DF2's lattice (a = 2.881 Å), and is 6.2 Å thick, with its lowest 50% of atoms held and Al and Ni outermost. In rev-vdW-DF2 it had the lowest surface energy of 8 endings of 5 low-index faces that aren't polar, each in its smallest cell, at chemical potentials midway between those of the film's equilibria with its two neighbouring solids. In rev-vdW-DF2's tests of this slab with Cl, CO and an adatom, a finer k-mesh than the energies' moved an energy of adsorption by up to 0.02 eV (1.2%), a wider cell (where the site was the same) by 0.01 eV (1.1%), and more held layers by 0.04 eV (2.9%), where the percentages are of those energies' mean size.", "method": "Plane-wave PAW DFT. rev-vdW-DF2 made the structures and vibrations, from starts that learned potentials proposed, and r²SCAN+rVV10, optB88-vdW and RPBE are single points on those structures. optB88-vdW is close kin to rev-vdW-DF2, so their agreement shows little, and RPBE has no dispersion, so it binds large fragments too weakly. A star marks what is adsorbed. Each fragment is alone in its cell on a clean face, where a film that grows is crowded and rough. Energies are electronic, with no zero-point energy unless they say so. The slab is Al32Ni32, with its lowest 32 atoms held, in a cell of 0.94 nm² by 20 Å, with a dipole correction. Its k-mesh is 2×2 shifted for structures and 3×3 for energies, which are extrapolated from a Gaussian smearing of 0.2 eV. Each energy had a search for lower electronic states. rev-vdW-DF2's also tested for a magnet, and the other methods have spin only where it found one. Free molecules and solids were relaxed in rev-vdW-DF2 too, in cells and meshes of their own, and each method has one cutoff for them and the slab. Atoms count as bonded within 1.22 times the sum of their covalent radii plus 0.1 Å, and hollows of different stacking aren't told apart. Wavenumbers are with the slab held still, so by the reduced mass the stretch of a bond to one of its atoms is too low, by up to about half where that atom is much the lighter.", "search": "The learned potential PET-MAD relaxed 40 starts, which were made by docking it at random sites. It then tried 16 changes to the lowest. Another learned potential relaxed 48 more starts. DFT relaxed 2 of the proposed structures.", "known_errors": ["Against 9 binding energies of H, O and small molecules on Ru, Rh and Ir, derived from measurements, the mean absolute error was 0.33 eV (29% of the mean size) in rev-vdW-DF2, 0.49 (43%) in r²SCAN+rVV10, 0.33 (29%) in optB88-vdW and 0.29 (25%) in RPBE. In rev-vdW-DF2, all of them were too strong. RPBE's error is mostly that of NH₃ and two alkanes, which it binds too weakly or not at all. In rev-vdW-DF2, 7 differences between them of over 0.2 eV (0.61 on average) were 25% off, and 100% had the right sign. So rev-vdW-DF2 missed our pass mark (0.2 eV and 25%, with differences under 50% off and 85% right in sign). Trends between faces are barely tested. No measured case had a halogen, a precursor or a large ligand, or was on Mo or a compound.", "No measured case had B, Si, P, a bare cluster or a C–C scission, and the error in an energy of formation grows with each atom.", "A random 75 early fragments were searched again, about three times as hard and from another seed. In rev-vdW-DF2 that found a state over 0.1 eV lower (3% of a mean formation energy) in 6 of them, by at most 0.8 eV. The larger ones among them had had about 50 to 65 starts on PET-MAD, where later ones have 112."], "formation_energy_eV": {"reaction": "2 BH3(g) → B2* + 3 H2(g)", "rev-vdW-DF2": -0.77, "r²SCAN+rVV10": -0.81, "optB88-vdW": -0.54, "RPBE": -0.15, "range": "0.66 eV, 116% of their mean size (0.27 eV without RPBE)", "signs": "agree"}, "formation_energy_per_atom_eV": {"rev-vdW-DF2": -0.38, "r²SCAN+rVV10": -0.4, "optB88-vdW": -0.27, "RPBE": -0.08}, "in_rev-vdW-DF2": {"bonded": "B to 2 Al and 3 Ni; B to 3 Al and 2 Ni", "bonds_to_the_slab_Å": {"B1–Ni(s)": [1.98, 2.05, 2.21], "B1–Al(s)": [2.08, 2.09], "B2–Ni(s)": [1.92, 1.94], "B2–Al(s)": [2.15, 2.32, 2.39]}, "own_bonds_Å": {"B1–B2": 1.68}, "bader_charge_e": -2.0, "bader_charges_e": {"B1": -1.06, "B2": -0.94}, "work_function_eV": {"clean": 4.89, "with_it": 4.63}, "d_band_centre_of_the_bonded_atoms_when_clean_eV": -1.62, "largest_move_of_a_slab_atom_Å": 1.19, "wavenumbers_cm-1": "226 301 498 632 689 890", "poses_and_their_eV_above_it_on_the_structures_mesh": [["B to 2 Al and 3 Ni; B to 3 Al and 2 Ni", 0.0], ["B to 2 Al and 1 Ni (×2)", 0.63]], "structure_Å": "B1 0.00 0.00 0.12; B2 1.67 0.10 0.32; Ni(s) -0.38 -0.13 -2.05; Al(s) -1.46 -1.49 0.07; Al(s) 0.55 1.84 0.90; Ni(s) 1.04 -1.66 -0.19; Ni(s) -1.75 1.05 -0.08; Al(s) 2.08 -0.06 -2.02; Al(s) 3.58 -1.18 0.05; Ni(s) 3.07 1.37 -0.04"}, "notes_on_the_results": {"doubts": ["It moves an atom of the slab by 1.19 Å, so it doesn't simply lie on the face as that was cut."]}, "run_times": ["a search for a fragment's poses with the learned potential PET-MAD (66 atoms): 102 s on 16 vCPUs (Intel Xeon).", "relaxations with a learned potential, and not DFT (66 atoms): 6 s on one shared H100.", "rev-vdW-DF2 relaxation of a slab, 3 runs (64 to 66 atoms): 23 to 40 s each on 16 vCPUs (AMD EPYC).", "rev-vdW-DF2 single point on a slab, with a search for lower electronic states, 3 runs (64 to 66 atoms): 11 to 170 s each on 16 vCPUs (AMD EPYC).", "r²SCAN+rVV10 single point on a slab, with a search for lower electronic states, 2 runs (64 to 66 atoms): 55 to 60 s each on 16 vCPUs (AMD EPYC).", "optB88-vdW single point on a slab, with a search for lower electronic states, 2 runs (64 to 66 atoms): 19 to 56 s each on 16 vCPUs (AMD EPYC, Intel Xeon).", "RPBE single point on a slab, with a search for lower electronic states, 2 runs (64 to 66 atoms): 16 to 126 s each on 16 vCPUs (AMD EPYC, Intel Xeon).", "rev-vdW-DF2 force constants of an adsorbate by finite differences in the DFT code (66 atoms): 98 s on 16 vCPUs (AMD EPYC)."]}